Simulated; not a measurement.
{"formula": "Ba5Au2Ga", "space_group": "I4/mcm", "property": "plasma frequency and Fermi velocity", "method": {"name": "r²SCAN", "program": "The DFT code and BoltzTraP2 26.3.1", "known_error": "In our tests on 28 metals, its plasma frequencies missed the measured ones by 13% in the median and were mostly too high, most of all in the magnets Fe and FeSn, at 1.7 and 2.6 times the measured."}, "notes": ["BoltzTraP2 interpolated the bands from 288 irreducible k-points. The sums over the Fermi surface are at 300 K, without spin–orbit coupling. The plasma frequency is Drude's, unscreened. All electrons are taken to have one mean free path λ, which isn't calculated. Correlations that make electrons heavier are left out.", "These are the figures of the magnetic order that is given, and can change much with that order."], "caution": "The crystal's structure or ground state is in some doubt; see the notes after the results.", "values": {"plasma_frequency_eV": 1.62, "rms_fermi_velocity_1e5_m_per_s": 2.23, "resistivity_times_mean_free_path_1e-16_ohm_m2": 45.8, "lowest_plasma_frequency_eV": 1.33, "highest_plasma_frequency_eV": 1.74, "resistivity_times_mean_free_path_along_best_axis_1e-16_ohm_m2": 41.4, "resistivity_times_mean_free_path_along_worst_axis_1e-16_ohm_m2": 58.2, "spin_polarisation_of_current_percent": -10}, "structure": {"cell": {"a": 8.852, "c": 15.834}, "sites": [["Ba", "4c", 0, 0, 0], ["Ba", "16l", 0.1718, 0.6718, 0.1423], ["Au", "8h", 0.3802, 0.8802, 0], ["Ga", "4a", 0, 0, 0.25]], "relaxed_in": "r²SCAN", "starting_structure": "a calculated one from the Alexandria database"}, "ground_state": {"method": "r²SCAN", "program": "dft", "energy_above_hull_meV_per_atom": 29, "magnetic_order": "ferromagnetic", "kind_of_order_is_decided_in_this_method": false}, "notes_on_the_results": {"notes": ["The plasma frequency is 1.74 eV in the ab plane and 1.33 along c, with a root mean square of 1.62.", "The resistivity times λ is 41.4 × 10⁻¹⁶ Ω m² in the ab plane and 58.2 along c, with a harmonic mean of 45.8.", "The mean plasma frequency is 1.08 eV for the majority spin and 1.20 eV for the minority spin, which add in squares. In these sums the two spins have 0.45 and 0.33 states per eV and atom, with root-mean-square velocities of 1.98 and 2.54 × 10⁵ m/s. With one relaxation time, the current's spin polarisation is 10%, in favour of the minority spin.", "The remaining notes are on the crystal's structure and ground state.", "The magnetic order is undecided, since no order with opposed spins was tried. DFT often gives a metal weak moments that the real one lacks, so this one's may not be real."]}, "run_times": {"this_property": ["r²SCAN single point with band energies, 7 runs (16 atoms, 144 k-points, spin-polarised): from 32 s (bands at 20 k-points) to 2.5 min (bands at 320 k-points) on 16 vCPUs (AMD EPYC), summing to 11 min.", "BoltzTraP2, band interpolation and Boltzmann transport, 4 runs (16 atoms): from 4 s (20 bands, 20 irreducible k-points) to 5 s (23 bands, 288 irreducible k-points) on 4 vCPUs (AMD EPYC), summing to 17 s.", "Together these used 2.9 vCPU-hours."]}}